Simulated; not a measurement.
{"series": "Defects on a site of Al in B2 NiAl", "what_changes": "the guest", "about": "These values are gathered from the members' own records, and the series may have further members that aren't given here. A pair of members is compared in the methods that have both. The methods disagree on it if two put it in opposite orders, each by more than any stated margin, and it's otherwise too close to tell if one is within that margin. Signs are counted likewise. A percentage is null where the mean size is within the margin. Agreement between methods doesn't show that they're right.", "quantities": [{"quantity": "the relaxation volume, in Å³", "methods_and_checks": ["Plane-wave PAW DFT, from supercells' stresses, with each method on its own lattice. On about 4×4×4 k-points the main method (PBEsol, or RPBE in Fe, Co and Ni) missed 63 measured volumes of solutes and vacancies in elemental metals by just over 25% of their mean size on average, with every clear sign right, which narrowly fails a mark that was set beforehand. It was worst in iron and for both vacancies that were checked, whose contractions came out about twice the measured ones. No compound was checked. The series' departures from straight lines depend on the k-mesh, and are unsure."], "members": [{"member": "Ag on a site of Al", "PBEsol": 3.8, "r²SCAN": 4.2, "RPBE": 4.9}, {"member": "Au on a site of Al", "PBEsol": 4.4, "r²SCAN": 4.7, "RPBE": 5.2}, {"member": "Be on a site of Al", "PBEsol": -5.3, "r²SCAN": -5.2, "RPBE": -5.6}, {"member": "Cd on a site of Al", "PBEsol": 5.9, "r²SCAN": 6.3, "RPBE": 7.1}, {"member": "Co on a site of Al", "PBEsol": -2.9, "r²SCAN": -1.2, "RPBE": -2.3}, {"member": "Cr on a site of Al", "PBEsol": 0.1, "r²SCAN": 1.4, "RPBE": 1.0}, {"member": "Cu on a site of Al", "PBEsol": -2.0, "r²SCAN": -1.9, "RPBE": -1.4}, {"member": "Fe on a site of Al", "PBEsol": -1.3, "r²SCAN": -0.5, "RPBE": -0.7}, {"member": "Ga on a site of Al", "PBEsol": 0.2, "r²SCAN": 0.3, "RPBE": 0.7}, {"member": "Ge on a site of Al", "PBEsol": 0.5, "r²SCAN": 0.5, "RPBE": 0.8}, {"member": "Hf on a site of Al", "PBEsol": 8.8, "r²SCAN": 9.3, "RPBE": 9.7}, {"member": "In on a site of Al", "PBEsol": 6.9, "r²SCAN": 7.2, "RPBE": 8.0}, {"member": "Ir on a site of Al", "PBEsol": 1.6, "r²SCAN": 1.8, "RPBE": 1.8}, {"member": "Li on a site of Al", "PBEsol": -1.7, "r²SCAN": -1.6, "RPBE": -1.2}, {"member": "Mg on a site of Al", "PBEsol": 3.2, "r²SCAN": 3.2, "RPBE": 3.8}, {"member": "Mn on a site of Al", "PBEsol": -0.2, "r²SCAN": 1.1, "RPBE": 0.7}, {"member": "Mo on a site of Al", "PBEsol": 4.2, "r²SCAN": 4.7, "RPBE": 4.4}, {"member": "Nb on a site of Al", "PBEsol": 6.6, "r²SCAN": 7.1, "RPBE": 6.9}, {"member": "Ni on a site of Al", "PBEsol": -3.2, "r²SCAN": -3.1, "RPBE": -2.7}, {"member": "P on a site of Al", "PBEsol": -2.0, "r²SCAN": -1.9, "RPBE": -2.0}, {"member": "Pd on a site of Al", "PBEsol": 2.0, "r²SCAN": 2.2, "RPBE": 2.7}, {"member": "Pt on a site of Al", "PBEsol": 2.5, "r²SCAN": 2.7, "RPBE": 2.9}, {"member": "Re on a site of Al", "PBEsol": 3.0, "r²SCAN": 3.6, "RPBE": 3.0}, {"member": "Rh on a site of Al", "PBEsol": 1.1, "r²SCAN": 1.3, "RPBE": 1.6}, {"member": "Ru on a site of Al", "PBEsol": 1.3, "r²SCAN": 1.5, "RPBE": 1.5}, {"member": "S on a site of Al", "PBEsol": 0.5, "r²SCAN": 1.0, "RPBE": 1.4}, {"member": "Sb on a site of Al", "PBEsol": 7.7, "r²SCAN": 7.9, "RPBE": 8.5}, {"member": "Sc on a site of Al", "PBEsol": 6.9, "r²SCAN": 7.4, "RPBE": 7.9}, {"member": "Si on a site of Al", "PBEsol": -2.0, "r²SCAN": -2.1, "RPBE": -2.2}, {"member": "Sn on a site of Al", "PBEsol": 7.2, "r²SCAN": 7.5, "RPBE": 8.1}, {"member": "Ta on a site of Al", "PBEsol": 6.5, "r²SCAN": 6.9, "RPBE": 6.8}, {"member": "Ti on a site of Al", "PBEsol": 3.0, "r²SCAN": 3.4, "RPBE": 3.5}, {"member": "W on a site of Al", "PBEsol": 4.7, "r²SCAN": 5.0, "RPBE": 4.7}, {"member": "Y on a site of Al", "PBEsol": 13.9, "r²SCAN": 14.8, "RPBE": 15.6}, {"member": "Zn on a site of Al", "PBEsol": -0.5, "r²SCAN": -0.3, "RPBE": 0.2}, {"member": "Zr on a site of Al", "PBEsol": 9.8, "r²SCAN": 10.5, "RPBE": 10.6}, {"member": "a vacancy of Al", "PBEsol": -5.8, "r²SCAN": -5.7, "RPBE": -5.6}, {"member": "vanadium on a site of Al", "PBEsol": 0.6, "r²SCAN": 1.0, "RPBE": 0.9}], "agreement": {"margin": 0.7, "all methods": {"on_each_member's_sign": {"agree": 30, "disagree": 0, "too_close_to_tell": 8}, "on_each_pair's_order": {"agree": 613, "disagree": 1, "too_close_to_tell": 89}}, "r²SCAN against PBEsol": {"on_each_member's_sign": {"agree": 30, "disagree": 0, "too_close_to_tell": 8}, "on_each_pair's_order": {"agree": 622, "disagree": 1, "too_close_to_tell": 80}, "mean_difference": 0.395, "mean_absolute_difference_as_percent_of_the_mean_size": 10.6, "mean_absolute_difference_in_changes_between_members_as_percent_of_their_mean_size": 7.8}, "RPBE against PBEsol": {"on_each_member's_sign": {"agree": 30, "disagree": 0, "too_close_to_tell": 8}, "on_each_pair's_order": {"agree": 622, "disagree": 0, "too_close_to_tell": 81}, "mean_difference": 0.558, "mean_absolute_difference_as_percent_of_the_mean_size": 15.4, "mean_absolute_difference_in_changes_between_members_as_percent_of_their_mean_size": 9.5}}}]}